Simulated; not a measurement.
{"formula": "Ba2Ag2CoO2Se2", "space_group": "I4/mmm", "property": "Bader charges", "method": {"name": "r²SCAN, with Bader's analysis of the density", "program": "our DFT code", "known_error": "In our tests on over 100 crystals, our DFT code's and VASP's mean charges of an element differed by 0.01 e in the median, and by about 0.3 e at most, in perchlorates, where our DFT code's match a calculation with all the electrons."}, "notes": ["A Bader charge is not an oxidation state: in a salt it's usually smaller, and in an alloy it also counts how the atoms share the space.", "Our own script averages the atoms' charges, and gives any maximum of the density on a bond between two like atoms of a non-metal or metalloid to those atoms.", "The remaining notes are on the crystal's structure and ground state.", "r²SCAN can choose the wrong magnetic order, or give one to a crystal that really has none."], "caution": "The crystal's structure or ground state is in some doubt; see the notes after the results.", "structure": {"cell": {"a": 4.202, "c": 20.323}, "sites": [["Ag", "4d", 0, 0.5, 0.25], ["Ba", "4e", 0, 0, 0.4134], ["Co", "2a", 0, 0, 0], ["O", "4c", 0, 0.5, 0], ["Se", "4e", 0, 0, 0.1616]], "relaxed_in": "r²SCAN", "starting_structure": "a measured one from the Crystallography Open Database"}, "values": {"mean_charges_e": {"Ag": 0.25, "Ba": 1.47, "Co": 1.18, "O": -1.35, "Se": -0.96}, "mean_basin_volumes_Å3": {"Ag": 19.3, "Ba": 23.4, "Co": 11.8, "O": 13.5, "Se": 27.5}}, "ground_state": {"method": "r²SCAN", "program": "our DFT code", "energy_above_hull_meV_per_atom": 62, "magnetic_order": "antiferromagnetic"}, "notes_on_the_results": {"notes": ["The remaining notes are on the crystal's structure and ground state.", "Without a U, the gap in r²SCAN of a compound with moments on an open d shell can be several times too narrow."]}, "run_times": {"this_property": ["Our DFT code, r²SCAN single point with Bader charges (18 atoms, 128 k-points, spin-polarised): 78 s on 16 vCPUs (Intel Xeon)."]}}